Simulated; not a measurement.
{"formula": "BaInF5", "space_group": "Immm", "property": "elastic stiffness", "method": {"name": "r²SCAN, from the stresses under strains of about 1% with the atoms relaxed, at 0 K", "program": "dft", "known_error": "In our tests of r²SCAN on semiconductors and insulators without moments, the bulk modulus was typically 6% from the measured one (167 crystals), and the shear modulus 4%, mostly too high (57)."}, "notes": ["The constants are the independent ones, in Voigt's notation, with x along a and y in the plane of a and b.", "The first three moduli are a polycrystal's, as Hill's means of Reuss's and Voigt's bounds, and they give the sound speeds and the Debye temperature. The hydrostatic bulk modulus is a single crystal's, in the limit of zero pressure. The minimum conductivity is Cahill's estimate of what vibrations alone would carry in the same solid fully disordered, at high temperature, and isn't the crystal's.", "An elastically stable crystal can still have unstable vibrations.", "The remaining notes are on the crystal's structure and ground state.", "The gap of a halide in r²SCAN is typically 25 to 35% too narrow, by our tests."], "caution": "Some of these results are doubtful; see the notes after them.", "structure": {"cell": {"a": 4.28, "b": 7.23, "c": 9.12}, "sites": [["Ba", "2a", 0, 0, 0], ["In", "2c", 0.5, 0.5, 0], ["F", "2d", 0.5, 0, 0.5], ["F", "4h", 0, 0.2887, 0.5], ["F", "4i", 0, 0, 0.2775]], "relaxed_in": "r²SCAN", "starting_structure": "a calculated one from the Alexandria database"}, "values": {"bulk_modulus_GPa": 57.3, "shear_modulus_GPa": 18.0, "young_modulus_GPa": 49.0, "poisson_ratio": 0.36, "elastically_stable": true, "elastic_constants_GPa": {"C11": 137, "C12": 52.6, "C13": 8.1, "C22": 77.9, "C23": 11.2, "C33": 175, "C44": 4.5, "C55": 2.9, "C66": 28.7}, "density_g_per_cm3": 4.09, "hydrostatic_bulk_modulus_GPa": 55.3, "bulk_modulus_bounds_GPa": [55.3, 59.3], "shear_modulus_bounds_GPa": [7.7, 28.4], "universal_anisotropy_index": 14, "bulk_over_shear_modulus": 3.18, "young_moduli_along_x_y_z_GPa": [101, 57.3, 174], "linear_compressibilities_along_x_y_z_per_TPa": [3.19, 9.98, 4.92], "longitudinal_sound_speed_km_per_s": 4.46, "transverse_sound_speed_km_per_s": 2.1, "mean_sound_speed_km_per_s": 2.36, "debye_temperature_K": 259, "minimum_lattice_thermal_conductivity_W_per_m_K": 0.65}, "ground_state": {"method": "r²SCAN", "program": "dft", "energy_above_hull_meV_per_atom": 81, "magnetic_order": "none"}, "notes_on_the_results": {"notes": ["The crystal is so anisotropic that its polycrystal's shear modulus, and what follows from that, is only a rough guide.", "The remaining notes are on the crystal's structure and ground state.", "Another structure of this formula, one from the Materials Project in space group P2_1/c, lies 60 meV per atom below the crystal."]}, "run_times": {"this_property": ["r²SCAN relaxation in a fixed cell for the elastic constants, 3 runs (7 atoms, 144 k-points): from 9 s (3 steps) to 14 s (4 steps) on 16 vCPUs (Intel Xeon), summing to 33 s.", "r²SCAN relaxation in a fixed cell for the elastic constants, 4 runs (7 atoms, 144 k-points): from 16 s (1 step) to 45 s (6 steps) on 4 vCPUs (Intel Xeon), summing to 2.0 min.", "Together these used 17 vCPU-minutes."]}}